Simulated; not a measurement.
{"formula": "EuCl2", "space_group": "Pnma", "property": "infrared spectrum", "method": {"name": "r²SCAN+rVV10, from the harmonic vibrations at Γ and the Born charges, with those charges from Berry phases, and with the electronic permittivity in HSE06", "program": "dft", "known_error": "In our tests of r²SCAN on 200 measured infrared and Raman lines of 41 crystals, half of the frequencies were within 1.6% and nine in ten within 7%, soft ones worst, but no intensity was compared with a measurement; none of those tests was on a magnet."}, "notes": ["In our tests HSE06's electronic permittivity was 5% below the measured one in MnO, but 20 and 51% above it in two compounds of Eu.", "By symmetry, the optical modes are 6Ag + 3B1g + 6B2g + 3B3g, seen in Raman spectra alone; 5B1u + 2B2u + 5B3u, seen in infrared spectra alone; and 3Au, seen in neither.", "Only a few kinds of bond are examined in naming a mode's motion, so it may also stretch others.", "The lines are at their harmonic, transverse frequencies. Stability away from Γ wasn't calculated. Intensities are areas, averaged over directions and for a mole of the formula as it's written. A relative one has the largest as 100, and is null where symmetry forbids the line. Brackets give the direction of the field that is absorbed. Only the main shares of the kinetic energy are given.", "The remaining notes are on the crystal's structure and ground state.", "r²SCAN can make the volume of a compound of divalent Eu 5% too small.", "Going by its formulas, the lowest mixture of competing phases holds more trivalent Eu than the crystal does. r²SCAN binds that ion too weakly, and so puts the crystal too low against that mixture, by up to about 30 meV per atom.", "r²SCAN puts europium's filled 4f states too high, so the real gap may be much wider than r²SCAN's.", "r²SCAN+rVV10 can choose the wrong magnetic order, or give one to a crystal that really has none."], "caution": "Some of these results are doubtful; see the notes after them.", "structure": {"cell": {"a": 7.447, "b": 4.435, "c": 8.902}, "sites": [["Eu", "4c", 0.2496, 0.25, 0.118], ["Cl", "4c", 0.0248, 0.25, 0.8334], ["Cl", "4c", 0.1435, 0.25, 0.4291]], "relaxed_in": "r²SCAN+rVV10", "starting_structure": "a calculated one from the Materials Project"}, "values": {"infrared_active_lines": 12, "strongest_line_cm-1": 122, "its_intensity_km_per_mol": 119, "total_intensity_km_per_mol": 402, "highest_polar_longitudinal_frequency_cm-1": 246, "lines": [{"frequency_cm-1": 41, "symmetry": "Au", "relative_intensity": null, "raman_active": false, "kinetic_energy": "Eu 83%, Cl 17%"}, {"frequency_cm-1": 50, "symmetry": "B1u (∥ c)", "relative_intensity": 10, "raman_active": false, "kinetic_energy": "Eu 66%, Cl 34%"}, {"frequency_cm-1": 52, "symmetry": "Ag", "relative_intensity": null, "raman_active": true, "kinetic_energy": "Eu 92%"}, {"frequency_cm-1": 58, "symmetry": "B3g", "relative_intensity": null, "raman_active": true, "kinetic_energy": "Eu 93%"}, {"frequency_cm-1": 61, "symmetry": "B1g", "relative_intensity": null, "raman_active": true, "kinetic_energy": "Eu 95%"}, {"frequency_cm-1": 76, "symmetry": "B3u (∥ a)", "relative_intensity": 24, "raman_active": false, "kinetic_energy": "Eu 53%, Cl 47%"}, {"frequency_cm-1": 78, "symmetry": "Ag", "relative_intensity": null, "raman_active": true, "kinetic_energy": "Eu 91%"}, {"frequency_cm-1": 91, "symmetry": "B2g", "relative_intensity": null, "raman_active": true, "kinetic_energy": "Eu 93%"}, {"frequency_cm-1": 116, "symmetry": "B1u (∥ c)", "relative_intensity": 33, "raman_active": false, "kinetic_energy": "Cl 60%, Eu 40%"}, {"frequency_cm-1": 116, "symmetry": "B2g", "relative_intensity": null, "raman_active": true, "kinetic_energy": "Eu 93%"}, {"frequency_cm-1": 122, "symmetry": "B2u (∥ b)", "relative_intensity": 100, "raman_active": false, "kinetic_energy": "Cl 73%, Eu 27%", "motion": "stretches Eu–Cl"}, {"frequency_cm-1": 131, "symmetry": "Ag", "relative_intensity": null, "raman_active": true, "kinetic_energy": "Cl 94%", "motion": "stretches Eu–Cl"}, {"frequency_cm-1": 132, "symmetry": "Au", "relative_intensity": null, "raman_active": false, "kinetic_energy": "Cl 94%", "motion": "stretches Eu–Cl"}, {"frequency_cm-1": 133, "symmetry": "B3u (∥ a)", "relative_intensity": 3, "raman_active": false, "kinetic_energy": "Cl 69%, Eu 31%"}, {"frequency_cm-1": 133, "symmetry": "B1g", "relative_intensity": null, "raman_active": true, "kinetic_energy": "Cl 100%", "motion": "stretches Eu–Cl"}, {"frequency_cm-1": 135, "symmetry": "B3u (∥ a)", "relative_intensity": 82, "raman_active": false, "kinetic_energy": "Cl 56%, Eu 44%", "motion": "stretches Eu–Cl"}, {"frequency_cm-1": 139, "symmetry": "B2g", "relative_intensity": null, "raman_active": true, "kinetic_energy": "Cl 94%", "motion": "stretches Eu–Cl"}, {"frequency_cm-1": 143, "symmetry": "B1u (∥ c)", "relative_intensity": 42, "raman_active": false, "kinetic_energy": "Cl 83%, Eu 17%", "motion": "stretches Eu–Cl"}, {"frequency_cm-1": 145, "symmetry": "Ag", "relative_intensity": null, "raman_active": true, "kinetic_energy": "Cl 98%"}, {"frequency_cm-1": 149, "symmetry": "B3g", "relative_intensity": null, "raman_active": true, "kinetic_energy": "Cl 97%", "motion": "stretches Eu–Cl"}, {"frequency_cm-1": 171, "symmetry": "B2g", "relative_intensity": null, "raman_active": true, "kinetic_energy": "Cl 95%"}, {"frequency_cm-1": 178, "symmetry": "Au", "relative_intensity": null, "raman_active": false, "kinetic_energy": "Cl 89%"}, {"frequency_cm-1": 180, "symmetry": "B3u (∥ a)", "relative_intensity": 0, "raman_active": false, "kinetic_energy": "Cl 99%"}, {"frequency_cm-1": 191, "symmetry": "B2u (∥ b)", "relative_intensity": 11, "raman_active": false, "kinetic_energy": "Cl 95%"}, {"frequency_cm-1": 193, "symmetry": "B2g", "relative_intensity": null, "raman_active": true, "kinetic_energy": "Cl 99%"}, {"frequency_cm-1": 201, "symmetry": "B1u (∥ c)", "relative_intensity": 0, "raman_active": false, "kinetic_energy": "Cl 100%"}, {"frequency_cm-1": 204, "symmetry": "Ag", "relative_intensity": null, "raman_active": true, "kinetic_energy": "Cl 95%", "motion": "stretches Eu–Cl"}, {"frequency_cm-1": 213, "symmetry": "B3g", "relative_intensity": null, "raman_active": true, "kinetic_energy": "Cl 95%"}, {"frequency_cm-1": 216, "symmetry": "B1u (∥ c)", "relative_intensity": 32, "raman_active": false, "kinetic_energy": "Cl 92%", "motion": "stretches Eu–Cl"}, {"frequency_cm-1": 218, "symmetry": "B1g", "relative_intensity": null, "raman_active": true, "kinetic_energy": "Cl 95%"}, {"frequency_cm-1": 218, "symmetry": "Ag", "relative_intensity": null, "raman_active": true, "kinetic_energy": "Cl 94%"}, {"frequency_cm-1": 227, "symmetry": "B2g", "relative_intensity": null, "raman_active": true, "kinetic_energy": "Cl 98%"}, {"frequency_cm-1": 227, "symmetry": "B3u (∥ a)", "relative_intensity": 0, "raman_active": false, "kinetic_energy": "Cl 98%", "motion": "stretches Eu–Cl"}]}, "ground_state": {"method": "r²SCAN+rVV10", "program": "dft", "energy_above_hull_meV_per_atom": 0, "magnetic_order": "ferromagnetic"}, "notes_on_the_results": {"notes": ["The second strongest line, at 135 cm⁻¹, is 82% as strong as the strongest, so a small error could make them change places.", "The Born charges, as means over directions and each element's atoms, are 2.57 for Eu and −1.29 for Cl."]}, "run_times": {"this_property": ["r²SCAN+rVV10 finite-difference Γ-point phonons with their ground state (12 atoms, 90 k-points, spin-polarised): 3.5 min on 16 vCPUs (AMD EPYC).", "r²SCAN+rVV10 single point with Berry-phase polarisation, 13 runs (12 atoms, 225 k-points, spin-polarised): 16 to 55 s each on 16 vCPUs (AMD EPYC), summing to 8.2 min.", "HSE06 single point (12 atoms, 45 k-points, spin-polarised): 38 s on 16 vCPUs (AMD EPYC).", "HSE06 DFPT permittivity and Born charges with their ground state (12 atoms, 45 k-points, further k-points of its own for the field's response, spin-polarised): 5.2 min on 32 vCPUs (AMD EPYC).", "Together these used 6.0 vCPU-hours."]}}